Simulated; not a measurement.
{"formula": "Er4Ir7Ge6", "space_group": "Im-3m", "property": "electric field gradients and quadrupole couplings", "method": {"name": "r²SCAN", "program": "our DFT code", "known_error": "These runs use's own PAW data, which differ from the ground state's."}, "notes": ["The gradients are for atoms at rest. Vzz is the tensor's principal value of largest size. A coupling is the size of eQVzz/h, for the isotope's tabulated quadrupole moment Q (Stone, IAEA, INDC(NDS)-0833, 2021). A site's number counts its element's sites in the structure's order.", "Spin–orbit coupling is left out, which can move the gradients at and beside Ir. In our tests it moved some heavy elements' by next to nothing, and Bi's in Bi₂Se₃ by over half.", "In our tests on five metals of lanthanides with 4f in the core, each relaxed in both codes, our DFT code's and VASP's gradients at atoms other than the lanthanide and Pt differed by up to a quarter, and small ones and their asymmetries by more.", "Any hyperfine field from the 4f moments of Er is left out.", "The remaining notes are on the crystal's structure and ground state.", "Er is calculated as trivalent, with its 4f electrons held in the core, so their moment and levels are left out. Its PAW file is pslibrary's, regenerated with an added f projector that was set by agreement with VASP.", "The ground state's values with spin–orbit coupling are our DFT code's without it, plus the changes that VASP finds in r²SCAN, since our DFT code can't add it with our PAW files that hold 4f electrons in the core."], "caution": "Some of these results are doubtful; see the notes after them.", "structure": {"cell": {"a": 8.308}, "sites": [["Er", "8c", 0.25, 0.25, 0.25], ["Ir", "2a", 0, 0, 0], ["Ir", "12d", 0.25, 0, 0.5], ["Ge", "12e", 0.3181, 0, 0]], "relaxed_in": "r²SCAN", "starting_structure": "a calculated one from the Materials Project"}, "values": {"sites": {"Er": {"Vzz_1e21_V_per_m2": null}, "Ir1": {"Vzz_1e21_V_per_m2": 0.0}, "Ir2": {"Vzz_1e21_V_per_m2": 4.0, "asymmetry": 0.0, "Vzz_axis": "along ⟨100⟩", "isotope": "191Ir", "quadrupole_coupling_size_MHz": 78.9, "highest_NQR_line_MHz": 39.5}, "Ge": {"Vzz_1e21_V_per_m2": 0.59, "asymmetry": 0.0, "isotope": "73Ge", "quadrupole_coupling_size_MHz": 2.81, "highest_NQR_line_MHz": 0.468}}}, "ground_state": {"method": "r²SCAN", "program": "our DFT code", "energy_above_hull_meV_per_atom": 0, "magnetic_order_without_4f_moments": "none"}, "notes_on_the_results": {"notes": ["In 10²¹ V/m², Vzz comes out as +34.0 (asymmetry 0.00) at Er. That isn't given as a value, since the 4f electrons are frozen as a round shell, which leaves out their own gradient.", "By Löwdin's projections in our DFT code, Ir2's d orbitals hold 8.05 electrons, and dxy + dx²−y² − (dxz + dyz)/2 − dz² is +0.17, with z along the axis of Vzz. These counts move charge from anions to cations, so they compare only between sites with like neighbours, and to about 0.03 electron. A positive imbalance makes Vzz more positive, but uneven p orbitals, which aren't counted, often outweigh it.", "The gradient at Ir2 is less sure than the known error says.", "At Ge, a coarser mesh of k-points may change the gradient by up to a quarter, or by 0.04 × 10²¹ V/m² where it is small."]}, "run_times": {"this_property": ["Our DFT code, r²SCAN single point with electric field gradients (17 atoms, 9×9×9 k-mesh): 27 s on 4 vCPUs (Intel Xeon).", "Our DFT code, r²SCAN single point with electric field gradients on a coarser k-mesh as a check (17 atoms, 7×7×7 k-mesh): 44 s on 4 vCPUs (Intel Xeon).", "Our DFT code, r²SCAN single point (17 atoms, 7×7×7 k-mesh): 26 s on 4 vCPUs (AMD EPYC).", "Together these used 6.5 vCPU-minutes."]}}